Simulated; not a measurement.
{"formula": "Mn2CoIn", "space_group": "Imm2", "property": "surface energy and work function", "of": {"face": "(0 1 0)", "termination": "Mn2CoIn, with Mn2CoIn at 2.17 Å beneath it as cut"}, "method": {"name": "r²SCAN on a slab", "program": "dft", "known_error": "In our r²SCAN tests on four faces of Fe and Ni, work functions were 0.25 to 1.0 eV too low, and Fe's mean surface energy matched measurement; other magnets' are untested."}, "notes": ["The slab was started in the crystal's magnetic order, and no other was tried at the face.", "The surface stress is rough: in our test on one face of a metal, it went from 0.8 to 1.9 N/m with the mesh and the thickness.", "The moments are sizes, for each element's outermost atoms, however deep those lie. Each is within a sphere whose radius is about 0.4 of its atom's shortest bond, so a change in that bond at the face changes the value by that alone.", "The cut breaks 21.6 Mn–In (2.73 to 2.95 Å), 14.4 Mn–Co (2.73 Å), 7.2 Co–In (3.02 Å) and 7.2 Mn–Mn (3.02 Å) bonds per nm², for the two new faces together.", "The slab is bare and stoichiometric. A learned potential (PET-OMat) chose its cut and starting positions, from which r²SCAN relaxed it. A reconstruction may have been missed, and no other thickness was tried.", "The remaining notes are on the crystal's structure and ground state.", "r²SCAN puts the magnetic metals Cr, Fe and Co too low in energy beside many of their compounds, so one that has been made can seem unstable, most of all where that element is among its competing phases.", "r²SCAN can give a metal moments that are too large, or that the real one lacks, and can choose the wrong order.", "r²SCAN's large moments on Mn made several metals' volumes over 5% too large in our tests."], "caution": "The crystal's structure or ground state is in some doubt; see the notes after the results.", "structure": {"cell": {"a": 3.29, "b": 4.349, "c": 8.462}, "sites": [["Mn", "2a", 0, 0, 0], ["Mn", "2b", 0, 0.5, 0.2471], ["Co", "2a", 0, 0, 0.5163], ["In", "2b", 0, 0.5, 0.7646]], "relaxed_in": "r²SCAN", "starting_structure": "a calculated one from the Materials Project", "slab": {"atoms": 24, "thickness_A": 13.0, "surface_cell": {"a": 3.29, "b": 8.46, "gamma": 90.0}}}, "values": {"surface_energy_J_per_m2": 1.38, "work_function_eV": 4.33, "tensile_surface_stress_averaged_over_directions_N_per_m": 1.9, "outer_atoms_move_out_from_slab_middle_A": {"Mn": {"least": -0.17, "greatest": 0.17}, "In": 0.3, "Co": -0.39}, "moment_within_spheres_of_topmost_atoms_μB": {"Mn": 4.01, "Co": 1.56}, "their_moment_within_spheres_in_the_crystal_μB": {"Mn": 3.73, "Co": 1.78}}, "ground_state": {"method": "r²SCAN", "program": "dft", "energy_above_hull_meV_per_atom": 124, "magnetic_order": "antiferromagnetic", "kind_of_order_is_decided_in_this_method": false}, "notes_on_the_results": {"notes": ["The remaining notes are on the crystal's structure and ground state.", "The crystal's relaxation began in space group F-43m with 4 atoms in the primitive cell, and didn't keep that symmetry.", "The magnetic order is undecided, since the order that was lowest in rougher runs has no final run on this structure.", "The pattern of the opposed spins is in doubt, since the order that was lowest in rougher runs seems to lack a change of structure by which the ground state gained.", "Against the structure on which the magnetic orders were first compared, the lowest one's relaxation strains the crystal by up to 35.1% and shifts atoms by up to 0.07 Å."]}, "run_times": {"this_property": ["The learned potential PET-OMat, first guess at the structure, which DFT may not use (8 atoms): 10 s on 4 vCPUs (Intel Xeon).", "The learned potential PET-OMat, screening and relaxations of candidate slabs, 3 runs (at most 96 atoms): from 44 s (1 face) to 1.8 min (13 faces) on 16 vCPUs, summing to 3.4 min.", "r²SCAN relaxation in a fixed cell (24 atoms, 55 k-points, spin-polarised, cell with vacuum, 6 steps): 7.2 min on 16 vCPUs (Intel Xeon).", "r²SCAN single point (24 atoms, 119 k-points, spin-polarised, cell with vacuum): 3.0 min on 16 vCPUs (Intel Xeon).", "r²SCAN single point, 2 runs (8 atoms, spin-polarised): 60 s (1,785 k-points) and 75 s (1,768 k-points) on 4 vCPUs (Intel Xeon 6975P-C).", "r²SCAN relaxation in a fixed cell, 3 runs (spin-polarised, cell with vacuum): from 37 s (16 atoms, 99 k-points, 4 steps) to 1.7 min (24 atoms, 44 k-points, 5 steps) on 16 vCPUs (AMD EPYC), summing to 4.0 min.", "r²SCAN single point, 4 runs (spin-polarised): from 46 s (8 atoms, 1,734 k-points) to 2.1 min (24 atoms, 102 k-points, cell with vacuum) on 16 vCPUs (AMD EPYC), summing to 4.9 min.", "Together these used 6.2 vCPU-hours.", "These runs were for 4 cuts of its faces together."]}}